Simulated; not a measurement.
{"formula": "Rb2CuZnF6", "space_group": "I4/mmm", "property": "refractive index and optical absorption", "method": {"name": "r²SCAN by independent particles, moved to HSE06's gap, without excitons, local fields, phonons or spin–orbit coupling", "program": "dft", "known_error": "We have no test on magnets, and in our tests on 54 other crystals with direct gaps over 1.2 eV, it missed the refractive index measured below the gap by 3% on average."}, "notes": ["The onsets share the error of HSE06's gap. In our tests on 44 magnetic insulators of 3d metals, HSE06 missed the measured gap, mostly an edge of absorption, by 0.7 eV on average, and was usually too wide.", "The remaining notes are on the crystal's structure and ground state.", "r²SCAN can choose the wrong magnetic order, or give one to a crystal that really has none."], "caution": "Some of these results are doubtful; see the notes after them.", "structure": {"cell": {"a": 5.708, "c": 8.689}, "sites": [["Rb", "4d", 0, 0.5, 0.25], ["Cu", "2a", 0, 0, 0], ["Zn", "2b", 0, 0, 0.5], ["F", "4e", 0, 0, 0.2775], ["F", "8h", 0.2382, 0.2382, 0]], "relaxed_in": "r²SCAN", "starting_structure": "a calculated one from the Alexandria database"}, "values": {"refractive_index_at_long_wavelengths": 1.51, "electronic_permittivity": 2.29, "refractive_index_at_589_nm": 1.53, "refractive_index_at_589_nm_by_polarisation": {"across c": 1.54, "along c": 1.49}, "birefringence_at_long_wavelengths": 0.043, "birefringence_at_589_nm": 0.049, "abbe_number": 63, "onset_of_direct_absorption_at_1_per_μm_eV": 4.66, "onset_above_band_gap_eV": 0.03, "onset_of_direct_absorption_at_10_per_μm_eV": 5.72, "direct_absorption_at_589_nm_per_μm": 0, "efficiency_of_an_ideal_solar_cell_0.5_μm_thick_by_direct_absorption_percent": 0.0}, "ground_state": {"method": "r²SCAN", "program": "dft", "energy_above_hull_meV_per_atom": 10, "magnetic_order": "antiferromagnetic"}, "notes_on_the_results": {"notes": ["Every transition is moved up by 3.03 eV, which makes the least direct gap 4.66 eV, as in HSE06. The band gap in HSE06 is 4.63 eV, and without phonons nothing is absorbed between the two.", "The transition across r²SCAN's least direct gap is weak: its Kane energy 2|p|²/m is 0.03 eV, as a mean over polarisations (0.04 across c and 0.00 along c). No transition at that point up to 3.0 eV higher has a mean Kane energy of 1 eV.", "The polarisations' onsets lie close together: their spread, from where one reaches 1 per μm to where all do, is 0.02 eV.", "Up to 12 eV, the mean ε₂, smoothed by 0.1 eV, has 5 peaks, of which the lowest in energy and the most prominent are 0.46 at 5.7 eV, 1.0 at 6.5 eV, 0.69 at 7.2 eV and 0.73 at 9.4 eV.", "The shift exceeds the gap that it corrects, so the strength of the absorption near the edge is uncertain. Where that absorption is strong, the index is uncertain too, even at long wavelengths. In a magnet one shift for all transitions is crude, and those within an ion's own shell, which colour many such crystals, are missing.", "The order of its spins splits polarisations that the given structure makes alike, so the spread of the onsets is unsure, and the birefringence may owe something to that order.", "The remaining notes are on the crystal's structure and ground state.", "Without a U, the gap in r²SCAN of a compound with moments on an open d shell can be several times too narrow."]}, "run_times": {"this_property": ["HSE06 single point with band energies (20 atoms, 32 k-points, bands at 1 k-point, spin-polarised): 30 s on 16 vCPUs (Intel Xeon).", "r²SCAN single point with independent-particle optics (20 atoms, 216 k-points, 152 bands, k·p interpolation between the k-points, spin-polarised): 79 s on 16 vCPUs (Intel Xeon).", "r²SCAN single point with independent-particle optics (20 atoms, 216 k-points, 1 k-point for the optics, 29 empty bands, spin-polarised): 37 s on 16 vCPUs (Intel Xeon).", "Together these used 39 vCPU-minutes."]}}